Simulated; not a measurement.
{"formula": "InVF6", "space_group": "R-3", "property": "effective masses", "method": {"name": "r²SCAN+U without spin–orbit coupling or phonons, as the bare bands' conductivity masses, averaged over each edge's carriers at 300 K", "program": "The DFT code and BoltzTraP2 26.3.1"}, "notes": ["A carrier's mass is the harmonic mean over directions.", "The distance to the next band is the least at one k-point, among the states within 0.1 eV of the edge.", "A density-of-states mass is that of one band with both spins which would hold as many carriers.", "Spin–orbit coupling on its heavy atoms can change the masses markedly.", "The moments are held in their order, which a real crystal may have lost at 300 K. Another order, even of nearly the same energy, can halve or double a heavy mass.", "Values are capped at 50 mₑ. A heavier mass is only rough, and the interpolation's noise can make it far too light.", "These masses can depend strongly on the U, and with the same U two codes differed by a quarter in one of our tests. Real carriers in such a crystal may hop as small polarons, which are left out.", "Coordinates of k are in the reciprocal axes of the conventional cell.", "The remaining notes are on the crystal's structure and ground state.", "In our tests on five chlorides and bromides, the gap in r²SCAN with a U was up to 1.5 eV too narrow. We have tested no fluoride, whose gap may be several eV too narrow.", "r²SCAN+U can choose the wrong magnetic order, or give one to a crystal that really has none."], "caution": "Some of these results are doubtful; see the notes after them.", "values": {"electron_mass_mₑ": "over 50", "electron_masses_by_direction_mₑ": {"in the ab plane": "over 50", "along c": "over 50"}, "electron_density_of_states_mass_mₑ": 28, "effective_density_of_conduction_states_at_300_K_per_cm3": 3.8e+21, "conduction_bottom_at": "Γ", "distance_to_the_next_conduction_band_of_its_spin_eV": 1.25, "distance_to_the_conduction_bottom_of_the_other_spin_eV": 1.23, "hole_mass_mₑ": 20, "hole_masses_by_direction_mₑ": {"in the ab plane": 16, "along c": 37}, "hole_density_of_states_mass_mₑ": 19, "effective_density_of_valence_states_at_300_K_per_cm3": 2e+21, "valence_top_at": "zone-boundary point k = (0, 0.5, 1)", "distance_to_the_next_valence_band_of_its_spin_eV": 0.0, "distance_to_the_valence_top_of_the_other_spin_eV": "over 3"}, "structure": {"cell": {"a": 5.184, "c": 13.989}, "sites": [["In", "3a", 0, 0, 0], ["V", "3b", 0, 0, 0.5], ["F", "18f", 0.0454, 0.3475, 0.0859]], "relaxed_in": "r²SCAN+U (U = 1 eV on V)", "starting_structure": "a calculated one from the Open Quantum Materials Database"}, "ground_state": {"method": "r²SCAN+U", "program": "dft", "energy_above_hull_meV_per_atom": 1, "magnetic_order": "ferromagnetic", "kind_of_order_is_decided_in_this_method": false}, "notes_on_the_results": {"notes": ["Electrons, whose edge lies at Γ: 170 mₑ in the ab plane and 56 along c, with a harmonic mean of 100. Their density-of-states mass, that of one band with both spins which would hold as many carriers as all their valleys do, is 28.4 mₑ. At the edge's own wavevector, the next band of its spin lies 1.38 eV higher. Among the states within 0.1 eV of the edge, that vertical distance falls to about 1.25 eV. The other spin's edge lies about 1.23 eV higher.", "Holes, whose edge lies at the zone-boundary point k = (0, 0.5, 1): 16.5 mₑ in the ab plane and 36.8 along c, with a harmonic mean of 20.2. Their density-of-states mass, that of one band with both spins which would hold as many carriers as all their valleys do, is 18.8 mₑ. At the edge's own wavevector, the next band of its spin lies 0.21 eV lower. Among the states within 0.1 eV of the edge, that vertical distance falls to zero. The other spin's edge lies about 3.45 eV lower.", "HSE06 puts the conduction bottom at zone-boundary point k = (0.5, 0, 0.5), so the electrons' masses may differ from these.", "The gap of these bands, 1.88 eV, is well under HSE06's, 3.73, but HSE06 can overstate the gaps of such compounds, so either may be the nearer.", "The remaining notes are on the crystal's structure and ground state.", "The magnetic order is undecided, since the lowest states are too close to rank with confidence."], "on_the_method": {"known_error": "We have no test on magnets or on bands as narrow as its electrons' and holes', whose masses depend strongly on the functional and the U, and whose real carriers often hop as small polarons."}}, "run_times": {"this_property": ["r²SCAN+U single point with band energies, 4 runs (8 atoms, 8×8×8 k-mesh, spin-polarised): from 10 s (bands at 78 k-points) to 17 s (bands at 320 k-points) on 16 vCPUs (AMD EPYC), summing to 56 s.", "BoltzTraP2, band interpolation and Boltzmann transport (8 atoms, 3 bands, 349 irreducible k-points): 5 s on 4 vCPUs (AMD EPYC).", "Together these used 15 vCPU-minutes."]}}